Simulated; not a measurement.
{"formula": "K5BiO5", "space_group": "C2", "property": "effective masses", "method": {"name": "r²SCAN without spin–orbit coupling or phonons, as the bare bands' conductivity masses, averaged over each edge's carriers at 300 K", "program": "The DFT code and BoltzTraP2 26.3.1"}, "notes": ["A carrier's mass is the harmonic mean over directions.", "The distance to the next band is the least at one k-point, among the states within 0.1 eV of the edge.", "Spin–orbit coupling on its heavy atoms can change the masses markedly.", "Values are capped at 50 mₑ. A heavier mass is only rough, and the interpolation's noise can make it far too light.", "Coordinates of k are in the reciprocal axes of the conventional cell.", "The remaining notes are on the crystal's structure and ground state.", "The gap in r²SCAN is typically 20 to 30% too narrow, by our tests."], "caution": "Some of these results are doubtful; see the notes after them.", "structure": {"cell": {"a": 11.813, "b": 5.454, "c": 7.198, "beta": 110.29}, "sites": [["K", "2a", 0, 0, 0], ["K", "4c", 0.1676, 0.5079, 0.3404], ["K", "4c", 0.195, 0.5141, 0.8088], ["Bi", "2b", 0, 0.0523, 0.5], ["O", "2b", 0, 0.4271, 0.5], ["O", "4c", 0.1301, 0.9933, 0.3653], ["O", "4c", 0.1391, 1.0018, 0.7824]], "relaxed_in": "r²SCAN", "starting_structure": "a calculated one from the Open Quantum Materials Database"}, "values": {"electron_mass_mₑ": 0.56, "electron_masses_by_direction_mₑ": {"at 13° from the normal to the ab plane": 0.5, "at 13° from a": 0.6, "along b": 0.61}, "electron_density_of_states_mass_mₑ": 0.55, "effective_density_of_conduction_states_at_300_K_per_cm3": 1e+19, "conduction_bottom_at": "Γ", "distance_to_the_next_conduction_band_eV": 1.83, "hole_mass_mₑ": 5.0, "hole_masses_by_direction_mₑ": {"along c": 1.8, "normal to the bc plane": 49, "along b": "over 50"}, "hole_density_of_states_mass_mₑ": 12, "effective_density_of_valence_states_at_300_K_per_cm3": 1e+21, "valence_top_at": "zone-boundary point k = (1, 0, −0.5)", "distance_to_the_next_valence_band_eV": 0.27}, "ground_state": {"method": "r²SCAN", "program": "dft", "energy_above_hull_meV_per_atom": 41, "magnetic_order": "none"}, "notes_on_the_results": {"notes": ["Holes, whose edge lies at the zone-boundary point k = (1, 0, −0.5): 1.75 mₑ along c, 48.7 normal to the bc plane and 130 along b, with a harmonic mean of 5.00. Their density-of-states mass, with all bands and valleys, is 11.8 mₑ. At the edge's own wavevector, the next band lies 0.42 eV lower. Among the states within 0.1 eV of the edge, that vertical distance falls to about 0.27 eV.", "The gap of these bands, 1.45 eV, is well under HSE06's with spin–orbit coupling, 2.51, so their edges may be other states than the real ones, or have other shapes.", "The remaining notes are on the crystal's structure and ground state.", "The crystal lies 41 meV per atom above another structure of this formula, one built by analogy with a form of Na₅NbO₅, in space group C2/c."], "on_the_method": {"known_error": "We have no test on bands as narrow as its holes', whose masses depend strongly on the functional, and whose real carriers often hop as small polarons."}}, "run_times": {"this_property": ["r²SCAN single point with band energies, 3 runs (11 atoms, 50 k-points): from 15 s (bands at 1 k-point) to 32 s (bands at 72 k-points) on 4 vCPUs (Intel Xeon), summing to 63 s.", "r²SCAN single point with band energies, 4 runs (11 atoms, 50 k-points): from 12 s (bands at 320 k-points) to 26 s (bands at 299 k-points) on 16 vCPUs (Intel Xeon), summing to 68 s.", "BoltzTraP2, band interpolation and Boltzmann transport (11 atoms, 5 bands, 474 irreducible k-points): 20 s on 4 vCPUs (AMD EPYC).", "Together these used 24 vCPU-minutes."]}}